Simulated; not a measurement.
{"title": "A matched pair for the selective deposition of HfO₂: HfCp(NMe₂)₃, with Si(nBu)(OH)₃ as the inhibitor, on W(110) and on SiO₂", "precursor": "HfCp(NMe₂)₃ [(cyclopentadienyl)tris(dimethylamido)hafnium]", "inhibitor": "Si(nBu)(OH)₃ [butyltrihydroxysilane]", "co-reactant": "H₂O [water]", "series": ["Selective deposition: HfCp(NMe₂)₃ [(cyclopentadienyl)tris(dimethylamido)hafnium], after each inhibitor, on two surfaces. The first is bare W(110), and the second is amorphous SiO₂ with 4.1 OH per nm²"], "method": "Plane-wave PAW DFT, on periodic slabs. Learned potentials quenched any glass and proposed the poses and paths, and r²SCAN+rVV10 refined the lowest, so it gives the structures, bond lengths and charges. The other functionals' energies are single points on those structures, with hybrids only where the slab has a gap. A lower pose or path may exist, and only a few sorts of first reaction were searched. On a layer those were up to three sorts at what is left of the surface, and one attack on the inhibitor.", "known_errors": "Such calculations failed our test of whether they predict a measured selectivity. A kinetic rule, which we fixed beforehand, turned their energies into a call of growth on one surface, on the other, or with no selectivity. It was right for 22 of 50 published cases (44%), where always saying “no selectivity” is right for 25. Of the 25 selective cases it got 6 and had 3 backwards, and it called 9 of the other 25 selective. Where all the functionals agreed it was right for 19 of 38. On 24 further cases it got 11, as does that same guess. This tests the slabs, the energies and that rule together, and says nothing of any one energy's accuracy. The simpler comparisons of rates that are given here weren't tested themselves, and neither they nor the methods' agreement should be read as a forecast of whether or where a film grows. Each surface is one small, ideal patch, which is taken to stay as it is. A rate is that of the most reactive site that was found, however scarce, so a face with few such sites can seem as reactive as one with many. Steps, grain boundaries, dirt, later reactions, the precursor's decomposition in the gas and the growth of nuclei are left out, so a ratio of first steps' rates isn't a film's selectivity. This method's transition states missed our check against measurements: r²SCAN+rVV10 put 18 of 19, mostly of small molecules on silicon and metals, lower against the gas than experiments do, and was off by 0.38 eV on average (76% of their mean size, or 3.7 decades in a rate at 250 °C), and rev-vdW-DF2 by 0.30 eV (59%). A second check judged r²SCAN+rVV10's mean errors by pass marks that we fixed beforehand. Its measurements are mostly of small molecules, and its desorptions mostly of weakly bound ones, near 200 K. The 55 free-energy barriers to desorption from metals were 22% off, mostly too high, which passes, but is no better than guessing one value for all (rev-vdW-DF2 was 30% off, mostly too low, and misses). Without Au and Ag r²SCAN+rVV10's error is 32%, which would miss. The 31 on bare oxides and graphite were 18% off, which passes (rev-vdW-DF2 was 29% off, and misses). The 20 prefactors of desorption were 1.5 decades off, mostly too high, which only just passes, but is no better than guessing one value for all. The 16 free-energy barriers to a first reaction on metals were 26% off, mostly too low, which misses (rev-vdW-DF2 was 26% off, mostly too low, and misses). The 14 free-energy barriers to a layer's decomposition on metals were 51% off, mostly too high, which misses, and is no better than guessing one value for all (rev-vdW-DF2 was 50% off, and misses). The worst was four times too high, in a perfect layer that left its fragments no free site, and 3 more layers gave no value. The 10 chances that a precursor reacts at a collision were 4.2 decades off, too high in 8, which misses, and is no better than guessing one value for all (rev-vdW-DF2 was 4.0 decades off, too high in 8, and misses). About half of those references are our estimates from the dose that saturates a face, whereas the calculation is for its best site. The 12 chances that H₂ or CH₄ reacts at a collision with a metal were 1.6 decades off, too high in 12, which passes (rev-vdW-DF2 was 1.0 decades off, too high in 10, and passes). The 43 full layers' densities were 27% off, which misses. On metals the outcome was right for 42 of 43 molecules that react on heating, and 18 of 27 that leave whole, which misses. Another 5 of its slowest cases hadn't ended. No rate was checked for a precursor of Mo, Ru or Hf, on a native oxide, or for any precursor on a layer. The SiO₂ slab isn't in its lowest form. The values here count from the slab as it was prepared, unless they say otherwise.", "definitions": "Energies are electronic ones, in eV, with no zero-point term. A binding energy, a top and a reaction energy count from the surface and the molecule apart, and are negative where they lie lower. A reaction's top is its highest saddle, or what stands in for one, and its products may lie higher still. Its barrier is that top above the whole molecule's bound state, as it's given. No barrier was searched between that state and the gas or a path's start, so the desorption barrier is taken as the binding's size. A reaction's values are those of the site where its path was followed, and its product may lie lower at another. A table of the fastest reaction's rates takes each method's own fastest at each temperature. But on a layer each reaction's way in from the gas was followed too, and gives the top where it's the harder step. A layer's loss counts from the intact layer, with any co-reactant apart. It's that of one of the better-held molecules, so a weaker one may go sooner, and the last ones later. A method that has no value for it is given r²SCAN+rVV10's in the fates. Those and the uptakes are a freshly dosed layer's, before any co-reactant. A star marks what is bound to the surface, and ·H a molecule or ligand that has taken up a hydrogen.", "rates": {"about": "Rates are by transition-state theory, from each named method's energies on r²SCAN+rVV10's structures, with a value for each temperature. The spread is the range of the methods' logarithms. rev-vdW-DF2 and optB88-vdW are close kin, so their agreement shows little. Gases are ideal, with their translation, rigid rotation, symmetry number and spin. Calculated vibrations are r²SCAN+rVV10's harmonic ones, of the whole molecule and of the surface's light atoms that it engages. A small imaginary one counts as real, and any under 50 cm⁻¹ is raised to that. Estimated vibrations come from a rule of ours, which turns a gas's rigid motions into soft vibrations and is fitted to calculated ones, so their prefactors are only typical ones. On 919 calculated states, most of them outside that fit, it misses the free energy's thermal part by 12% on average (about 13-fold in a rate at 280 °C), and by far more with bulky ligands, so it's shifted to match a like calculated state where there is one. For a bulky precursor that is bonded or reacting on an insulator's layer, that shift instead comes from fits of ours to how tightly its structure is held, made on about 4,000 calculated states. With each face left out in turn, they miss those states' thermal part by 5% on average (about threefold in a rate at 250 °C). They're less sure in the most crowded states, and at a top that is no saddle. On a conductor's layer the same fits are used, and are less sure, since they were made on insulators. They're corrected there by half of their mean miss on the clean face, for that precursor or else for others. Every site is taken to cover 0.2 nm², to match the calculated one, to ignore its neighbours and to trap each molecule that strikes it while it's empty. Desorption follows from that by detailed balance. “At once” marks a constant over kT/h, about 10¹³ s⁻¹, where this theory fails and no spread is given. A reaction's rate is how fast an unreacted site is converted for good, if that were its only reaction. A product can fall back until its by-product leaves, or until a further step uses it up, which is assumed to take a second. Only the time that a site spends unreacted is counted, so a rate can exceed that step's. A layer's group that leaves as a molecule counts as lost only once it's in the gas. An H atom that splits off an arriving molecule on a metal is assumed not to return. The rate includes the wait for a molecule, so it can't exceed the collisions, and methods that all reach that limit may still differ on the barrier. Tunnelling, other conformers and a weakly bound molecule's free gliding are left out, so the spread isn't the whole error. These are single steps on an ideal face, and not rates of growth.", "celsius": [150, 250, 350], "pressures_Pa": {"precursor": 10, "inhibitor": 100, "co-reactant": 100}}, "surfaces": {"W(110)": {"is": "bare W(110)", "work_function_eV": {"r²SCAN+rVV10": 4.99}}, "SiO₂": {"is": "amorphous SiO₂ with 4.1 OH per nm²", "note": "This is one patch of 1.5 nm² of one glass, whose sites differ from each other and from other patches'. It has strained small rings, and hollows about 5 Å deep.", "slab's_band_edges_from_the_vacuum_eV": {"r²SCAN+rVV10": {"highest_filled": -8.15, "lowest_empty": -1.93}, "HSE06-D3(BJ)": {"highest_filled": -9.09, "lowest_empty": -1.75}}}}, "precursor_on_the_clean_surfaces": {"W(110)": {"cell": "1.13 nm², 64 atoms before the gas, 3×3 k-points and 510 eV", "doubts": ["Some of these results are doubtful; see the notes after them."], "whole_molecule": {"held_by": "3 bonds between its Hf and the face's W, 7 bonds between its C and the face's W and 2 bonds between its N and the face's W", "shortest_distances_Å": {"its Hf to the face's W": 2.91, "its C to the face's W": 2.22, "its N to the face's W": 2.3}, "its_most_stretched_bond": "Hf–C, by 90%", "bader_charge_of_the_bound_molecule_e": -1.34, "binding_energy_eV": {"r²SCAN+rVV10": -4.46, "rev-vdW-DF2": -3.85, "optB88-vdW": -3.6, "spread": "0.86 eV (19%)"}, "vibrations": "calculated", "desorption": {"log10_prefactor_per_second_at_250_C": 22.3, "log10_rate_constant_per_second": {"r²SCAN+rVV10": [-31.5, -21.2, -14.2], "rev-vdW-DF2": [-24.2, -15.3, -9.3], "optB88-vdW": [-21.2, -12.9, -7.2], "spread": [10.3, 8.3, 7.0]}}}, "fastest_reaction_by_r²SCAN+rVV10_at_250_C": {"equation": "HfCp(NMe₂)₃ → C₁₁H₂₂HfN₃* + H*, by C–H scission", "doubts": ["Its top is the highest structure on the lowest way through all that DFT's search calculated, and may be no true saddle.", "Some of these results are doubtful; see the notes after them."], "sort": "scission of one of its C–H bonds", "lengths_at_its_top_Å": {"C–H, parting": 1.48}, "bader_charge_of_the_gas's_atoms_at_its_end_e": -2.16, "vibrations": "calculated", "log10_prefactor_per_second_at_250_C": 12.9, "notes_on_the_results": {"doubts": ["An approximate top stands in for its transition state, so its rate is rough.", "On its path the molecule comes near its periodic image, so the values include that contact."]}}, "other_reactions": [{"equation": "HfCp(NMe₂)₃ → Hf(C₅H₅)(NMe₂)₂* + NMe₂*", "doubts": ["Some of these results are doubtful; see the notes after them."], "notes_on_the_results": {"doubts": ["On its path the molecule comes near its periodic image, so the values include that contact.", "Its reaction energy is that of a lower form of the product, to which no way was calculated."]}}, {"equation": "HfCp(NMe₂)₃ → Hf(NMe₂)₃* + C₅H₅*", "no_result": "DFT followed it, but its top, its product or its rate was unsound, so its values are left out. As calculated it wasn't clearly faster than those that are given, though it might be."}], "notes_on_the_results": {"doubts": ["The bound molecule comes within 2.2 Å of its periodic image, so its energy includes that contact.", "The bound molecule has a bond far longer than in the gas (Hf–C, by 90%), so it's only loosely called whole. Its binding, and the barriers that count from it, are those of a molecule that has already opened or partly come apart."]}}, "SiO₂": {"cell": "1.45 nm², 101 atoms before the gas, 1×1 k-points and 540 eV", "doubts": ["Some of these results are doubtful; see the notes after them."], "whole_molecule": {"held_by": "1 hydrogen bond between its N and the face's H", "shortest_distances_Å": {"its N to the face's H": 1.6}, "its_most_stretched_bond": "Hf–N, by 5%", "bader_charge_of_the_bound_molecule_e": 0.15, "binding_energy_eV": {"r²SCAN+rVV10": -1.3, "rev-vdW-DF2": -1.15, "optB88-vdW": -1.51, "HSE06-D3(BJ)": -1.37, "ωB97M-V": -1.32, "spread": "0.36 eV (28%)"}, "vibrations": "calculated", "desorption": {"log10_prefactor_per_second_at_250_C": 20.6, "log10_rate_constant_per_second": {"r²SCAN+rVV10": [6.2, 9.0, 10.9], "rev-vdW-DF2": [8.0, 10.4, 12.0], "optB88-vdW": [3.7, 6.9, 9.1], "HSE06-D3(BJ)": [5.4, 8.3, 10.3], "ωB97M-V": [6.0, 8.8, 10.7], "spread": [4.3, 3.5, 2.9]}}}, "fastest_reaction_by_r²SCAN+rVV10_at_250_C": {"equation": "O–H* + HfCp(NMe₂)₃ → O–Hf(C₅H₅)(NMe₂)₂* + HNMe₂", "sort": "exchange of its NMe₂ with the face's O–H", "lengths_at_its_top_Å": {"O–H, parting": 1.85, "H–N, forming": 1.02, "Hf–O, forming": 2.92}, "reaction_energy_with_the_by_product_in_the_gas_eV": {"r²SCAN+rVV10": -1.74, "rev-vdW-DF2": -1.66, "optB88-vdW": -1.95, "HSE06-D3(BJ)": -1.9, "ωB97M-V": -1.85, "spread": "0.29 eV (17%)"}, "desorption_barrier_of_the_by_product_eV": {"r²SCAN+rVV10": 0.58, "rev-vdW-DF2": 0.46, "optB88-vdW": 0.57, "HSE06-D3(BJ)": 0.44, "ωB97M-V": 0.62, "spread": "0.18 eV (31%)"}, "vibrations": "calculated"}, "other_reactions": [{"equation": "O–H* + HfCp(NMe₂)₃ → O–Hf(NMe₂)₃* + CpH", "doubts": ["Some of these results are doubtful; see the notes after them."], "r²SCAN+rVV10": {"reaction_energy_with_the_by_product_in_the_gas_eV": -0.67}, "notes_on_the_results": {"doubts": ["Another proposed path, which might be lower, came to nothing in DFT."]}}], "notes_on_the_results": {"doubts": ["One of its paths starts from a minimum at about -1.8 eV in r²SCAN+rVV10, which lies below the bound molecule but wasn't counted as whole. A molecule that settles there is held more firmly, and may face higher barriers, than is given."]}}}, "inhibitor_on_the_clean_surfaces": {"W(110)": {"cell": "1.13 nm², 64 atoms before the gas, 3×3 k-points and 540 eV", "doubts": ["Some of these results are doubtful; see the notes after them."], "whole_molecule": {"held_by": "2 bonds between its Si and the face's W and 4 bonds between its O and the face's W", "shortest_distances_Å": {"its Si to the face's W": 2.6, "its O to the face's W": 2.17}, "its_most_stretched_bond": "Si–O, by 23%", "bader_charge_of_the_bound_molecule_e": -0.86, "binding_energy_eV": {"r²SCAN+rVV10": -2.2, "rev-vdW-DF2": -1.84, "optB88-vdW": -1.8, "spread": "0.40 eV (18%)"}, "vibrations": "calculated", "desorption": {"log10_prefactor_per_second_at_250_C": 20.8, "log10_rate_constant_per_second": {"r²SCAN+rVV10": [-4.9, 0.0, 3.4], "rev-vdW-DF2": [-0.6, 3.6, 6.3], "optB88-vdW": [-0.1, 3.9, 6.6], "spread": [4.8, 3.9, 3.2]}}}, "fastest_reaction_by_r²SCAN+rVV10_at_250_C": {"equation": "Si(nBu)(OH)₃ → C₄H₁₁O₃Si* + H*, by O–H scission", "doubts": ["Some of these results are doubtful; see the notes after them."], "sort": "scission of its O–H bond", "lengths_at_its_top_Å": {"O–H, parting": 1.2}, "bader_charge_of_the_gas's_atoms_at_its_end_e": -1.19, "reaction_energy_eV": {"r²SCAN+rVV10": -3.48, "rev-vdW-DF2": -3.02, "optB88-vdW": -3.1, "spread": "0.46 eV (13%)"}, "vibrations": "calculated and estimated", "log10_prefactor_per_second_at_250_C": 13.4, "notes_on_the_results": {"doubts": ["Its reaction energy is that of a lower form of the product, to which no way was calculated."]}}, "other_reactions": [{"equation": "Si(nBu)(OH)₃ → Si(nBu)(OH)₂* + OH*", "doubts": ["Some of these results are doubtful; see the notes after them."], "r²SCAN+rVV10": {"reaction_energy_eV": -2.78}, "notes_on_the_results": {"doubts": ["Its reaction energy is that of a lower form of the product, to which no way was calculated."]}}, {"equation": "Si(nBu)(OH)₃ → C₄H₁₁O₃Si* + H*, by C–H scission", "doubts": ["Some of these results are doubtful; see the notes after them."], "r²SCAN+rVV10": {"reaction_energy_eV": -2.39}, "notes_on_the_results": {"doubts": ["On its path the molecule comes near its periodic image, so the values include that contact.", "Its reaction energy is that of a lower form of the product, to which no way was calculated."]}}], "notes_on_the_results": {"doubts": ["The bound molecule has a bond far longer than in the gas (Si–O, by 23%), so it's only loosely called whole."]}}, "SiO₂": {"cell": "1.45 nm², 101 atoms before the gas, 1×1 k-points and 540 eV", "whole_molecule": {"held_by": "2 hydrogen bonds between its O and the face's H and 1 hydrogen bond between its H and the face's O", "shortest_distances_Å": {"its O to the face's H": 1.68, "its H to the face's O": 1.81}, "bader_charge_of_the_bound_molecule_e": 0.05, "binding_energy_eV": {"r²SCAN+rVV10": -1.39, "rev-vdW-DF2": -1.3, "optB88-vdW": -1.59, "HSE06-D3(BJ)": -1.47, "ωB97M-V": -1.37, "spread": "0.29 eV (21%)"}, "vibrations": "calculated", "desorption": {"log10_prefactor_per_second_at_250_C": 20.2, "log10_rate_constant_per_second": {"r²SCAN+rVV10": [4.9, 7.9, 9.8], "rev-vdW-DF2": [5.9, 8.6, 10.5], "optB88-vdW": [2.5, 5.9, 8.2], "HSE06-D3(BJ)": [3.9, 7.0, 9.1], "ωB97M-V": [5.1, 8.0, 10.0], "spread": [3.4, 2.7, 2.3]}}}, "fastest_reaction_by_r²SCAN+rVV10_at_250_C": {"equation": "Si(nBu)(OH)₃ → C₄H₁₁O₃Si* + H*, by O–H scission, opening one of the face's Si–O bonds", "doubts": ["Some of these results are doubtful; see the notes after them."], "sort": "scission of its O–H bond", "lengths_at_its_top_Å": {"O–H, parting": 1.17, "O–Si, parting": 1.9, "H–O, forming": 1.25, "O–Si, forming": 1.75}, "bader_charge_of_the_gas's_atoms_at_its_end_e": -0.15, "reaction_energy_eV": {"r²SCAN+rVV10": -1.78, "rev-vdW-DF2": -1.49, "optB88-vdW": -1.77, "HSE06-D3(BJ)": -1.81, "ωB97M-V": -1.77, "spread": "0.32 eV (18%)"}, "vibrations": "calculated", "log10_prefactor_per_second_at_250_C": 13.4, "notes_on_the_results": {"doubts": ["By r²SCAN+rVV10 at 250 °C its product mostly falls back, so its rate rests on the assumed further step, and would be higher if that is quicker.", "Its reaction energy is that of a lower form of the product, to which no way was calculated."]}}, "other_reactions": [{"equation": "O–H* + Si(nBu)(OH)₃ → O–Si(nBu)(OH)₂* + H₂O", "r²SCAN+rVV10": {"reaction_energy_with_the_by_product_in_the_gas_eV": -0.87, "the_same_with_the_product_settled_to_a_lower_form_which_the_rates_do_not_use_eV": -1.05}}, {"equation": "OH* + Si(nBu)(OH)₃ → C₄H₁₁O₃Si* + H₂O", "r²SCAN+rVV10": {"reaction_energy_with_the_by_product_in_the_gas_eV": -0.67}}]}}, "inhibitor_layers": {"W(110)": {"form": "a layer of SiC₄H₁₁O₃ from Si(nBu)(OH)₃, held by O–W bonds (Si(nBu)(OH)₃ → SiC₄H₁₁O₃* + ½ H₂)", "doubts": ["Some of these results are doubtful; see the notes after them."], "molecules_in_the_cell": 8, "molecules_per_nm2": 5.4, "height_Å": 8.9, "bonds_to_the_face": {"O–W": {"for_each_molecule": 2.6, "mean_Å": 2.23}}, "share_of_the_face_hidden_from_above": 1.0, "widest_opening_from_above_Å": 0.0, "widest_opening_with_one_missing_Å": 0.2, "energy_of_adding_the_first_eV": {"r²SCAN+rVV10": -2.56, "rev-vdW-DF2": -2.29, "optB88-vdW": -2.44, "spread": "0.27 eV (11%)"}, "loss_by_heat": {"equation": "2 SiC₄H₁₁O₃* → SiC₄H₁₀O₃* + C₄H₁₀ + SiH₂O₃*", "doubts": ["Some of these results are doubtful; see the notes after them."], "reaction_energy_eV": {"r²SCAN+rVV10": -0.2, "rev-vdW-DF2": -0.32, "optB88-vdW": -0.28, "spread": "0.12 eV (60%)"}, "vibrations": "calculated and estimated", "log10_rate_of_crossing_its_top_per_molecule_per_second": {"r²SCAN+rVV10": [-12.7, -7.6, -4.1], "rev-vdW-DF2": [-11.4, -6.6, -3.3], "optB88-vdW": [-13.1, -8.0, -4.4], "spread": [1.7, 1.4, 1.1]}, "notes_on_the_results": {"doubts": ["Bonds other than its own changed too, and the energies include that.", "In 2 SiC₄H₁₁O₃* → SiC₄H₁₀O₃* + C₄H₁₀ + SiH₂O₃* nothing was followed to the gas. Its products lie where the path ended, which may be far above their lowest places. So the molecule may decompose nearly as fast as it crosses that top."]}}, "notes_on_the_results": {"doubts": ["The program warned of the cell with 8 molecules (density in vacuum).", "The program warned of the cell with 9 molecules (density in vacuum)."]}}, "SiO₂": {"form": "a layer of SiC₄H₁₁O₂ from Si(nBu)(OH)₃, held by Si–O bonds, in place of some of the face's H (Si(nBu)(OH)₃ + H* → SiC₄H₁₁O₂* + H₂O)", "molecules_in_the_cell": 4, "molecules_per_nm2": 2.8, "height_Å": 4.8, "bonds_to_the_face": {"Si–O": {"for_each_molecule": 1.0, "mean_Å": 1.65}}, "hydrogen_bonds": {"its O–H to the face's O": {"for_each_molecule": 0.5, "mean_Å": 2.04}}, "share_of_the_face_hidden_from_above": 0.89, "widest_opening_from_above_Å": 2.5, "widest_opening_with_one_missing_Å": 3.5, "face's_protons_left_in_the_cell": {"O–H": 2}, "energy_of_adding_the_first_eV": {"r²SCAN+rVV10": -1.05, "rev-vdW-DF2": -0.99, "optB88-vdW": -1.16, "HSE06-D3(BJ)": -1.14, "ωB97M-V": -1.03, "spread": "0.17 eV (16%)"}, "loss_by_heat": {"equation": "C₄H₁₁O₃Si* + H* → Si(nBu)(OH)₃", "doubts": ["Some of these results are doubtful; see the notes after them."], "note": "In r²SCAN+rVV10 its top is crossed far faster than this, and the rate is set by the escape of what leaves.", "reaction_energy_with_the_by_product_adsorbed_eV": {"r²SCAN+rVV10": 1.65, "rev-vdW-DF2": 1.41, "optB88-vdW": 1.43, "HSE06-D3(BJ)": 1.68, "ωB97M-V": 1.61, "spread": "0.27 eV (16%)"}, "reaction_energy_with_the_by_product_in_the_gas_eV": {"r²SCAN+rVV10": 3.05, "rev-vdW-DF2": 2.75, "optB88-vdW": 3.1, "HSE06-D3(BJ)": 3.12, "ωB97M-V": 3.02, "spread": "0.37 eV (12%)"}, "vibrations": "calculated", "log10_rate_per_molecule_per_second": {"r²SCAN+rVV10": [-14.2, -7.5, -3.0], "rev-vdW-DF2": [-10.7, -4.7, -0.6], "optB88-vdW": [-14.8, -8.0, -3.4], "HSE06-D3(BJ)": [-15.1, -8.2, -3.6], "ωB97M-V": [-13.8, -7.2, -2.7], "spread": [4.4, 3.5, 3.0]}, "notes_on_the_results": {"doubts": ["A stretch of its way has no located saddle, and a higher one may lie there.", "One of its bonds parts where no saddle was located, so its saddle is that of another stage."]}}, "loss_by_H₂O": {"equation": "C₄H₁₁O₂Si* + H₂O → C₄H₁₂O₃Si + H*", "reaction_energy_with_the_by_product_in_the_gas_eV": {"r²SCAN+rVV10": 1.13, "rev-vdW-DF2": 1.08, "optB88-vdW": 1.38, "HSE06-D3(BJ)": 1.23, "ωB97M-V": 1.2, "spread": "0.30 eV (27%)"}, "vibrations": "calculated", "log10_rate_per_molecule_per_second": {"r²SCAN+rVV10": [-9.8, -7.8, -6.4], "rev-vdW-DF2": [-9.6, -7.6, -6.2], "optB88-vdW": [-9.7, -7.7, -6.3], "HSE06-D3(BJ)": [-11.0, -8.7, -7.2], "ωB97M-V": [-11.3, -9.0, -7.4], "spread": [1.7, 1.4, 1.2]}}}}, "precursor_on_a_full_layer": {"W(110)": {"cell": "1.48 nm², with 236 atoms in the slab and its layer, 2×2 k-points and a cutoff of 540 eV", "not_searched": ["The clean face's reaction HfCp(NMe₂)₃ → Hf(NMe₂)₃* + C₅H₅* wasn't searched here."], "whole_molecule": {"held_by": "no bond or hydrogen bond, going by distances", "shortest_distances_Å": {"its H to an inhibitor's H": 2.22}, "height_of_its_Hf_above_the_undisturbed_layer's_highest_heavy_atom_Å": 2.8, "bader_charge_of_the_bound_molecule_e": 0.02, "binding_energy_eV": {"r²SCAN+rVV10": -0.55, "rev-vdW-DF2": -0.47, "optB88-vdW": -0.77, "spread": "0.30 eV (55%)"}, "vibrations": "estimated", "desorption": {"log10_rate_constant_per_second": {"r²SCAN+rVV10": ["at once", "at once", "at once"], "rev-vdW-DF2": ["at once", "at once", "at once"], "optB88-vdW": [11.3, 12.8, "at once"]}}}}, "SiO₂": {"cell": "1.45 nm², with 169 atoms in the slab and its layer, 1×1 k-points and a cutoff of 540 eV", "not_searched": ["The clean face's reaction O–H* + HfCp(NMe₂)₃ → O–Hf(NMe₂)₃* + CpH wasn't searched here."], "whole_molecule": {"held_by": "no bond or hydrogen bond, going by distances", "shortest_distances_Å": {"its H to an inhibitor's O": 2.36}, "height_of_its_Hf_above_the_undisturbed_layer's_highest_heavy_atom_Å": 0.5, "bader_charge_of_the_bound_molecule_e": 0.03, "binding_energy_eV": {"r²SCAN+rVV10": -1.0, "rev-vdW-DF2": -0.88, "optB88-vdW": -1.33, "HSE06-D3(BJ)": -1.0, "ωB97M-V": -1.13, "spread": "0.45 eV (45%)"}, "vibrations": "estimated", "desorption": {"log10_prefactor_per_second_at_250_C": 19.1, "log10_rate_constant_per_second": {"r²SCAN+rVV10": [8.6, 10.6, 11.9], "rev-vdW-DF2": [10.0, 11.8, 12.9], "optB88-vdW": [4.6, 7.4, 9.3], "HSE06-D3(BJ)": [8.6, 10.6, 11.9], "ωB97M-V": [6.9, 9.3, 10.8], "spread": [5.4, 4.4, 3.6]}}}, "other_reactions": [{"equation": "O–H* + HfCp(NMe₂)₃ → O–Hf(C₅H₅)(NMe₂)₂* + HNMe₂", "doubts": ["Some of these results are doubtful; see the notes after them."], "r²SCAN+rVV10": {"reaction_energy_with_the_by_product_in_the_gas_eV": -0.21}, "notes_on_the_results": {"doubts": ["Its saddle wasn't followed down to the reactants and the products."]}}]}}, "precursor_on_a_layer_with_one_molecule_missing": {"SiO₂": {"cell": "1.45 nm², with 152 atoms in the slab and its layer, 1×1 k-points and a cutoff of 540 eV", "not_searched": ["The clean face's reaction O–H* + HfCp(NMe₂)₃ → O–Hf(NMe₂)₃* + CpH wasn't searched here."], "whole_molecule": {"held_by": "no bond or hydrogen bond, going by distances", "shortest_distances_Å": {"its H to an inhibitor's O": 2.35}, "height_of_its_Hf_above_the_undisturbed_layer's_highest_heavy_atom_Å": -0.2, "bader_charge_of_the_bound_molecule_e": 0.03, "binding_energy_eV": {"r²SCAN+rVV10": -0.82, "rev-vdW-DF2": -0.72, "optB88-vdW": -1.21, "HSE06-D3(BJ)": -0.87, "ωB97M-V": -0.95, "spread": "0.49 eV (60%)"}, "vibrations": "estimated", "desorption": {"log10_prefactor_per_second_at_250_C": 19.1, "log10_rate_constant_per_second": {"r²SCAN+rVV10": [10.6, 12.3, "at once"], "rev-vdW-DF2": [11.9, "at once", "at once"], "optB88-vdW": [6.1, 8.6, 10.3], "HSE06-D3(BJ)": [10.1, 11.8, 13.0], "ωB97M-V": [9.2, 11.1, 12.4], "spread": [5.8, null, null]}}}, "fastest_reaction_by_r²SCAN+rVV10_at_250_C": {"equation": "[C₄H₁₀O₂Si]H* + HfCp(NMe₂)₃ → [C₄H₁₀O₂Si]Hf(C₅H₅)(NMe₂)₂* + HNMe₂, where the inhibitor's group is in square brackets", "sort": "an attack at the inhibitor's own O–H", "lengths_at_its_top_Å": {"O–H, parting": 1.14, "H–N, forming": 1.36, "Hf–O, forming": 3.72}, "reaction_energy_with_the_by_product_in_the_gas_eV": {"r²SCAN+rVV10": -1.39, "rev-vdW-DF2": -1.28, "optB88-vdW": -1.64, "HSE06-D3(BJ)": -1.47, "ωB97M-V": -1.53, "spread": "0.36 eV (26%)"}, "vibrations": "calculated and estimated"}, "other_reactions": [{"equation": "O–H* + HfCp(NMe₂)₃ → O–Hf(C₅H₅)(NMe₂)₂* + HNMe₂", "r²SCAN+rVV10": {"reaction_energy_with_the_by_product_in_the_gas_eV": -1.0}}], "notes_on_the_results": {"doubts": ["The precursor binds less strongly here than on the full layer. That layer's pose was tried here too, less the missing molecule, and did worse than there."]}}}, "comparison": {"about": "These are calculated steps on ideal slabs, and no forecast of whether or where a film grows, even where the methods agree. A rule that we built on such steps called 22 of 50 published cases of selective deposition rightly (44%), where always saying “no selectivity” gets 25. What follows comes from the same states as the rates above. The precursor's uptake is how often an empty site gains it for at least a second. Where the bound molecule stays that long, every collision is assumed to count, less any that a calculated saddle before that state turns back. Otherwise it's the collisions times the chance of its likeliest reaction that leaves its central atom there. It has a range where a product can fall back or carry that atom off, or where the whole molecule, if it ignored its neighbours, would fill most sites but leaves within a second, as the further step that uses that state up takes a second or no time. Where r²SCAN+rVV10 has a by-product leave within that second, its calculated exit is the further step, and gives no range. By our own criterion the inhibitor stays where a lone molecule takes the layer's form within 100 s at 100 Pa, and then can't return to the gas within a second. A form that loses an H to a metal, or an acidic one to a bare metallic nitride's N or a metal's adsorbed O (whose hop to the metal is assumed), stays instead unless it's over 0.2 eV uphill in free energy, with that H adsorbed or gone as H₂ at 0.1 Pa, and always where we lack the H's energy. The layer is then taken to be complete, unless heat removes one of its molecules, or takes one over the top of a scission on a metal (other than a β hydrogen's), within a second, which may only thin it, and the precursor then has no rate. Nor has it where a form that wouldn't last crosses such a top, or loses one of two fragments other than H, sooner than it returns to the gas. Otherwise, where no form stays the surface is taken to be clean, though a few molecules may still break there, and where only another form does, whose layer wasn't calculated, the precursor has no rate. A layer is full by our own cut-off on what a further molecule gains, and a missing molecule's site is as it was before the inhibitor came. Further bonds, cross-links and reactions of a molecule's leftover ligands are left out, and only a few sorts of loss were searched. A form that has given off a by-product is assumed not to return, though on a hydroxylated oxide it might, by taking a neighbouring OH's proton.", "the_inhibitor's_fate": {"W(110)": {"r²SCAN+rVV10": ["stays", "stays", "stays"], "rev-vdW-DF2": ["stays", "stays", "stays"], "optB88-vdW": ["stays", "stays", "stays"]}, "SiO₂": {"r²SCAN+rVV10": ["stays", "stays", "stays"], "rev-vdW-DF2": ["stays in another form", "reacts too slowly to stay", "reacts too slowly to stay"], "optB88-vdW": ["stays in another form", "stays", "stays"], "HSE06-D3(BJ)": ["stays in another form", "stays", "stays"], "ωB97M-V": ["stays in another form", "reacts too slowly to stay", "reacts too slowly to stay"]}}, "log10_of_the_precursor's_uptake_on_W(110)_over_that_on_SiO₂": {"without the inhibitor": {"r²SCAN+rVV10": [0.0, 0.0, 0.0], "rev-vdW-DF2": [0.0, 0.0, 0.0], "optB88-vdW": [0.0, 0.0, 0.0], "spread": [0.0, 0.0, 0.0]}}, "at_250_C": {"the inhibitor": "By r²SCAN+rVV10, on W(110) the inhibitor stays, and on SiO₂ it stays. On W(110) each of its molecules keeps a reactive group on its Si, whose further reactions are left out. On W(110) no rate is given for the layer's loss by H₂O. On SiO₂ one more molecule would still lower the free energy, by about 0.3 eV, so a real layer may be denser, and may block better. On SiO₂ each of its molecules keeps a reactive group on its Si, whose further reactions are left out. By rev-vdW-DF2 and ωB97M-V, on SiO₂ it reacts too slowly to stay.", "without the inhibitor": "By r²SCAN+rVV10, on W(110) the precursor binds by 4.5 eV and stays, and is assumed to be taken up at every collision, which is an upper limit, as any barrier on its way in is left out. On W(110) its bound state already has a bond far longer than in the gas, and so is partly reacted. On SiO₂ the precursor is taken up by reacting (O–H* + HfCp(NMe₂)₃ → O–Hf(C₅H₅)(NMe₂)₂* + HNMe₂), at about 10^4 s⁻¹. Its calculated uptake is within tenfold on the two by all 3 methods. It's over 1 s⁻¹ on both by all 3 methods."}}, "run_times": {"about": "Measured hours of all the calculations that this pair draws on, most of which other records share. A card is a GPU.", "programs": ["dft", "dft", "PET-MAD-S 1.6.0", "dft-python", "simple-dftd3 1.7"], "r²SCAN+rVV10": {"core_hours": 2894.98, "card_hours": 0.39}, "rev-vdW-DF2": {"core_hours": 312.63}, "optB88-vdW": {"core_hours": 312.41}, "HSE06-D3(BJ)": {"core_hours": 74.55, "card_hours": 0.09}, "ωB97M-V": {"core_hours": 336.18, "card_hours": 0.18}, "searches, and other runs": {"core_hours": 1438.08, "card_hours": 0.34}}}